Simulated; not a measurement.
{"formula": "BaB2Br8", "space_group": "C2/c", "property": "Bader charges", "method": {"name": "r²SCAN+rVV10, with Bader's analysis of the density", "program": "our DFT code", "known_error": "In our tests on over 100 crystals, our DFT code's and VASP's mean charges of an element differed by 0.01 e in the median, and by about 0.3 e at most, in perchlorates, where our DFT code's match a calculation with all the electrons."}, "notes": ["A Bader charge is not an oxidation state: in a salt it's usually smaller, and in an alloy it also counts how the atoms share the space.", "Our own script averages the atoms' charges, and gives any maximum of the density on a bond between two like atoms of a non-metal or metalloid to those atoms.", "The remaining notes are on the crystal's structure and ground state.", "The gap of a halide in r²SCAN+rVV10 is typically 25 to 35% too narrow, by our tests."], "caution": "The crystal's structure or ground state is in some doubt; see the notes after the results.", "structure": {"cell": {"a": 16.367, "b": 9.764, "c": 10.709, "beta": 128.89}, "sites": [["Ba", "4e", 0, 0.0357, 0.25], ["B", "8f", 0.1029, 0.2671, 0.0678], ["Br", "8f", 0.0517, 0.1956, 0.5765], ["Br", "8f", 0.1099, 0.4435, -0.0119], ["Br", "8f", 0.1512, 0.2836, 0.2953], ["Br", "8f", 0.1939, 0.1232, 0.0707]], "relaxed_in": "r²SCAN+rVV10", "starting_structure": "a calculated one from the Alexandria database"}, "values": {"mean_charges_e": {"Ba": 1.58, "B": 1.5, "Br": -0.57}, "mean_basin_volumes_Å3": {"Ba": 27.9, "B": 4.5, "Br": 37.0}}, "ground_state": {"method": "r²SCAN+rVV10", "program": "our DFT code", "energy_above_hull_meV_per_atom": 36, "magnetic_order": "none"}, "notes_on_the_results": {"notes": ["The remaining notes are on the crystal's structure and ground state.", "The crystal's relaxation moved far from the starting structure."]}, "run_times": {"this_property": ["Our DFT code, r²SCAN+rVV10 single point with Bader charges (22 atoms, 4×4×4 k-mesh): 17 s on 16 vCPUs (Intel Xeon)."]}}